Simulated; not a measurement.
{"formula": "Nb2O5", "space_group": "C2/m", "property": "point defect", "of": {"defect": "O vacancy", "site": ["O", "4i", 0.1487, 0, 0.512]}, "method": {"name": "r²SCAN supercell at one k-point, searched from several starting structures in PBEsol, relaxed in VASP, given its energies by single points in our DFT code, corrected for its size, and set against HSE06's band edges, with VASP's changes of energy in a larger supercell of 140 atoms", "program": "VASP 6.6.1 for the supercells' structures, with our DFT code for their energies, our DFT code for the band edges and the permittivity, and pydefect 0.10.1 for the correction", "known_error": "Seven anion vacancies' levels were 0.6 eV from measured ones on average; formation energies were 0.5 eV off for Schottky and Frenkel pairs, nearly all in halides, and a like calculation of neutral oxygen vacancies was 0.8 eV off; those tests had no larger supercell. All those tests but the oxygen vacancies' had VASP's energies for the supercells, and not our DFT code's. The cells weren't relaxed again in our DFT code, which would usually change the energies only slightly."}, "notes": ["An element's sites are numbered in the order in which the structure lists them. In such a compound of Nb, HSE06's gap may be too wide as well as too narrow, and the levels' depths err with it. The edges' error also passes into the formation energies of charged states, and of those with a shallow or localised carrier.", "The remaining notes are on the crystal's structure and ground state.", "The gap in r²SCAN is typically 20 to 30% too narrow, by our tests."], "caution": "Some of these results are doubtful; see the notes after them.", "structure": {"cell": {"a": 12.895, "b": 3.824, "c": 3.983, "beta": 90.7}, "sites": [["Nb", "4i", 0.1463, 0, 0.0664], ["O", "2a", 0, 0, 0], ["O", "4i", 0.1487, 0, 0.512], ["O", "4i", 0.3152, 0, 0.996]], "relaxed_in": "r²SCAN", "starting_structure": "a calculated one from the Materials Project"}, "values": {"host_band_gap_eV": 3.72, "stable_charges": [2, 1, 0], "further_charges_may_be_stable": true, "transition_levels": [{"charges": "+2/+1", "above_valence_band_eV": 3.4, "below_conduction_band_eV": 0.32}, {"charges": "+1/0", "above_valence_band_eV": null, "below_conduction_band_eV": null}], "formation_energy_with_fermi_level_at_valence_band_top_eV": {"+2": -5.1, "+1": -1.7, "0": null}, "formation_energy_with_fermi_level_in_mid_gap_eV": -1.37, "growth_for_these_energies": {"favours_the_defect": "most", "chemical_potentials_from_elements_at_0_K_eV": {"O": -2.84}, "in_equilibrium_with": ["solid Nb₁₂O₂₉ from the Materials Project"]}, "opposite_growth": {"chemical_potentials_from_elements_at_0_K_eV": {"O": -1.1}, "in_equilibrium_with": ["O₂ gas at 1000 K and 1 bar"], "adds_to_formation_energy_eV": 1.74}, "unpaired_electrons": {"+2": 0, "+1": 1}}, "ground_state": {"method": "r²SCAN", "program": "our DFT code", "energy_above_hull_meV_per_atom": 8, "magnetic_order": "none"}, "notes_on_the_results": {"notes": ["Charges from +2 to 0 were calculated, in a supercell of 63 atoms whose images lie 9.5 Å apart. There, at one mean-value k-point, away from Γ, VASP relaxed 19 defect structures with PBEsol, and then, with r²SCAN, the best at each charge that the defect held. A relaxation stops, often at its first step in the second functional, once it is predicted to gain under 4 meV more in the first or 8 meV in the second, and that gain is counted. One that runs out of steps may have up to 50 meV left. The size correction (after Kumagai and Oba) uses a static permittivity of 12 to 27 by axis. Each of three sites of O had its own search through the charges. The numbers here are for the site O2, on which the defect costs least in r²SCAN, to within 0.1 eV, in mid-gap.", "Aligned by the mean electrostatic potential, HSE06's valence-band top lies 0.70 eV below r²SCAN's, and its conduction-band bottom 0.34 eV above r²SCAN's, whose gap is 2.69 eV with the supercell's settings. Unless it is said below, a deep level stays put while those edges move, so its depth changes by that edge's shift.", "The formation energies and levels are from single points in our DFT code with r²SCAN, at the same k-point, on the structures that VASP relaxed: the perfect cell's and the defect's at a charge of +2, and also as the trapped electron distorts it. The elements' energies are our DFT code's too, as the chemical potentials are. The structures, the spins, the orbitals that decide which states count, the band masses, the changes in the larger supercell and the relaxation that follows a capture are VASP's. So are r²SCAN's own gap and band edges above. Any other structure's energy is VASP's, plus the two codes' difference at the nearest of those charges.", "With r²SCAN, VASP also relaxed the states that are stable or nearly so in a larger supercell, of 140 atoms whose images lie 12.9 Å apart, and corrected them likewise. That changed their energies by +0.05 eV at +2 and +0.03 eV at +1 with the electron trapped. The results include those changes, while the structures, the relaxation that follows a capture and any other state's energy are the first cell's. Counting from the valence-band top, the first cell alone gave (+2/+1) at 3.42 eV; (+1/0) not settled.", "At the level (+2/+1) the electron is localised on a single Nb (one with 6 O neighbours), though it is at the point of spreading. Its energy is taken from the orbital that it fills, in the distorted cell with that orbital empty, since r²SCAN would spread it out, and moves with the conduction-band bottom from r²SCAN to HSE06. The level (+1/0) isn't given: a further electron may well be held like the one before it, but this method can't show how deeply. It isn't known whether the defect can turn negative.", "At a charge of +2, its nearest Nb (at first 1.77 Å away) moves about 0.45 Å outwards. At a charge of +1 the defect has the localised electron. 49% of its orbital is on one Nb, with 22% in all on two more Nb nearby. The first Nb's 6 bonds to O, of 1.86 to 2.17 Å, lengthen by between 0.01 and 0.07 Å.", "At a charge of +1 the defect can capture a hole from the valence-band top, which frees 3.40 eV. Its luminescence isn't settled, since no structure was found in which the atoms are at rest and the carrier is still tightly trapped in the same way. The hole is taken from its band's edge, though by this method it first traps itself in this crystal, by 0.53 eV, which would lower the zero-phonon line by as much.", "The levels on the other sites are only for information, and are from r²SCAN's energies in the first supercell, counted from HSE06's valence-band top. On O1 it costs 1.22 eV more in mid-gap, and has (+2/+1) at 3.19 eV; (+1/0) not settled. On O3 it costs 1.90 eV more in mid-gap, and has (+2/+1) at 2.77 eV; (+1/0) at 2.94 eV. So a lower state on another site may have been missed.", "These numbers aren't settled, and are only for information. With the Fermi level at the valence-band top, the formation energy came out at 2.01 eV or less at a charge of 0. A bound isn't a run's energy, but that of the next charge with a weakly bound carrier added.", "O₂ is taken as no richer than at 1000 K and 1 bar, and all else is at 0 K. With the Fermi level less than 2.55 eV above the valence-band top its energy is below zero, so it would form until it had pushed the Fermi level back.", "The remaining notes are on the crystal's structure and ground state.", "The crystal lies 8 meV per atom above another structure of this formula, a measured one (COD 1528678) in space group C2/c."]}, "run_times": {"this_property": ["Our DFT code, r²SCAN single point, 4 runs: from 2 s (7 atoms, 100 k-points) to 31 s (62 atoms, 1 k-point, charged cell) on 4 vCPUs, summing to 75 s.", "Our DFT code, HSE06 single point with band energies (7 atoms, 100 k-points, bands at 3 k-points): 19 s on 16 vCPUs (AMD EPYC).", "Our DFT code, r²SCAN single point with band energies, 2 runs (7 atoms, 192 k-points): 5 s (bands at 4 k-points) and 14 s (bands at 19 k-points) on 4 vCPUs (Intel Xeon).", "Our DFT code, r²SCAN DFPT Γ-point phonons, permittivity and Born charges with their ground state (7 atoms, 100 k-points, further k-points of its own for the field's response): 43 s on 4 vCPUs (Intel Xeon 6975P-C).", "pydefect, finite-size charge corrections, 27 runs: 2 to 6 s each on 4 vCPUs, summing to 77 s.", "Its runs, timed or not, include those on the perfect crystal, and any on an element, but not those behind its hull of competing phases."]}}